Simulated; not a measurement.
{"formula": "YPdSn3", "space_group": "I4mm", "property": "plasma frequency and Fermi velocity", "method": {"name": "r²SCAN", "program": "The DFT code and BoltzTraP2 26.3.1", "known_error": "In our tests on 28 metals, its plasma frequencies missed the measured ones by 13% in the median and were mostly too high, most of all in the magnets Fe and FeSn, at 1.7 and 2.6 times the measured."}, "notes": ["BoltzTraP2 interpolated the bands from 153 irreducible k-points. The sums over the Fermi surface are at 300 K, without spin–orbit coupling. The plasma frequency is Drude's, unscreened. All electrons are taken to have one mean free path λ, which isn't calculated. Correlations that make electrons heavier are left out.", "The remaining notes are on the crystal's structure and ground state.", "r²SCAN puts grey tin, the reference for Sn, about 0.1 eV per atom too far below white tin, the metal (against the real difference in Mehl et al., arXiv:2010.07168). So a metal's formation energy can be about 0.1 eV too high for each Sn atom, as our fit to measured intermetallics also finds, with a wide scatter. That changes its energy above the hull only where elemental Sn is a competing phase."], "caution": "The crystal's structure or ground state is in some doubt; see the notes after the results.", "structure": {"cell": {"a": 4.829, "c": 10.808}, "sites": [["Y", "2a", 0, 0, 0], ["Pd", "2a", 0, 0, 0.3148], ["Sn", "2a", 0, 0, 0.5511], ["Sn", "4b", 0, 0.5, 0.2205]], "relaxed_in": "r²SCAN", "starting_structure": "a guess, made by putting other elements into a known structure and scaling its cell"}, "values": {"plasma_frequency_eV": 4.03, "rms_fermi_velocity_1e5_m_per_s": 7.82, "resistivity_times_mean_free_path_1e-16_ohm_m2": 24.5, "lowest_plasma_frequency_eV": 2.51, "highest_plasma_frequency_eV": 4.61, "resistivity_times_mean_free_path_along_best_axis_1e-16_ohm_m2": 18.9, "resistivity_times_mean_free_path_along_worst_axis_1e-16_ohm_m2": 59.8}, "ground_state": {"method": "r²SCAN", "program": "dft", "energy_above_hull_meV_per_atom": 199, "magnetic_order": "none"}, "notes_on_the_results": {"notes": ["The plasma frequency is 4.61 eV in the ab plane and 2.51 along c, with a root mean square of 4.03. On their own k-mesh, these sums have 0.26 states per eV and atom at the Fermi level.", "The resistivity times λ is 18.9 × 10⁻¹⁶ Ω m² in the ab plane and 59.8 along c, with a harmonic mean of 24.5.", "The remaining notes are on the crystal's structure and ground state.", "The crystal's relaxation moved far from the starting structure."]}, "run_times": {"this_property": ["r²SCAN single point with band energies, 3 runs (5 atoms, 400 k-points): from 13 s (bands at 66 k-points) to 37 s (bands at 320 k-points) on 4 vCPUs (AMD EPYC), summing to 69 s.", "BoltzTraP2, band interpolation and Boltzmann transport, 2 runs (5 atoms, 5 bands): 9 s (66 irreducible k-points) and 9 s (153 irreducible k-points) on 4 vCPUs (AMD EPYC).", "Together these used 5.8 vCPU-minutes."]}}